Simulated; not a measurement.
{"formula": "NaMn6(P3O10)(P2O7)2", "space_group": "P2_1/m", "property": "band gap", "method": {"name": "HSE06, without phonons or spin–orbit coupling", "program": "dft"}, "notes": ["Excitations within a partly filled d shell can absorb light far below this gap.", "Coordinates of k are in the reciprocal axes of the conventional cell.", "The remaining notes are on the crystal's structure and ground state.", "r²SCAN+U can choose the wrong magnetic order, or give one to a crystal that really has none."], "caution": "The crystal's structure or ground state is in some doubt; see the notes after the results.", "values": {"band_gap_eV": 5.01, "gap_type": "indirect", "valence_top_at": "zone-boundary point k = (0, 0, 0.5)", "conduction_bottom_at": "Γ", "least_direct_gap_eV": 5.26, "least_direct_gap_at": "Γ", "sizes_of_the_largest_moments_within_atomic_spheres_μB": {"Mn": 4.28}}, "structure": {"cell": {"a": 5.37, "b": 26.681, "c": 6.585, "beta": 107.34}, "sites": [["Na", "2e", 0.2301, 0.25, 0.4326], ["Mn", "4f", 0.1236, 0.6833, 0.2795], ["Mn", "4f", 0.1836, 0.5441, 0.6853], ["Mn", "4f", 0.2116, 0.0982, 0.0863], ["P", "2e", 0.4599, 0.25, 0.9132], ["P", "4f", 0.2463, 0.6679, 0.8064], ["P", "4f", 0.2884, 0.5245, 0.2048], ["P", "4f", 0.316, 0.1103, 0.6146], ["O", "2e", 0.1748, 0.25, 0.7871], ["O", "2e", 0.6464, 0.25, 0.781], ["O", "4f", 0.0673, 0.6651, 0.9473], ["O", "4f", 0.1187, 0.6943, 0.5989], ["O", "4f", 0.1265, 0.548, 0.9969], ["O", "4f", 0.1378, 0.5211, 0.367], ["O", "4f", 0.1422, 0.0956, 0.3943], ["O", "4f", 0.1545, 0.1224, 0.7651], ["O", "4f", 0.386, 0.6193, 0.7901], ["O", "4f", 0.4125, 0.0253, 0.1749], ["O", "4f", 0.4616, 0.0592, 0.7054], ["O", "4f", 0.4937, 0.6511, 0.3901], ["O", "4f", 0.4946, 0.7035, 0.9335]], "relaxed_in": "r²SCAN+U (U = 1.7 eV on Mn)", "starting_structure": "a measured one from the Crystallography Open Database"}, "ground_state": {"method": "r²SCAN+U", "program": "dft", "energy_above_hull_meV_per_atom": 0, "band_gap_eV": 3.97, "magnetic_order": "antiferromagnetic", "kind_of_order_is_decided_in_this_method": false}, "notes_on_the_results": {"notes": ["The remaining notes are on the crystal's structure and ground state.", "The magnetic order is undecided, since the lowest states are too close to rank with confidence.", "The gap depends on the order: in r²SCAN+U and on the same k-points, another state, with a net moment of 5.0 μB per formula unit, has a gap that is 0.16 eV narrower."], "on_the_method": {"known_error": "We have no test on such salts of divalent manganese, and in our tests on ten ionic halides without moments, to which it gave 4 to 6 eV, HSE06 was 1.1 to 2.6 eV narrower than the measured band gap."}}, "run_times": {"this_property": ["HSE06 single point with band energies (76 atoms, 9 k-points, bands at 1 k-point, spin-polarised): 2.2 min on 32 vCPUs (Intel Xeon)."]}}